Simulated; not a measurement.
{"formula": "ScMoFe", "space_group": "Imma", "property": "magnetic ground state among collinear orders", "method": {"name": "r²SCAN", "program": "dft", "known_error": "On metals of V to Ni other than oxides and halides in our tests, it told rightly whether a magnet has a net moment or is an antiferromagnet in 82 of 96, made strong magnets' net moments 14% too large on average, and gave moments to 13 of 22 that have no magnetic order. Its competing phases and elements may have used any of our builds. Put on one zero, their energies agreed within 0.13 meV per atom in nine of ten, but about one magnetic run in fifty ended in another state."}, "notes": ["The moments are spins alone, and a site's is that within a sphere whose radius is about 0.4 of its atom's shortest bond.", "r²SCAN puts the magnetic metals Cr, Fe and Co too low in energy beside many of their compounds, so one that has been made can seem unstable, most of all where that element is among its competing phases.", "Plain r²SCAN's moments in the antiferromagnetic metals that we tested were about right where the measured ones are large, but 1 to 2 μB too high where those are about 2 μB or less. Plain r²SCAN also gives moments, small or large, to many metals that have no magnetic order."], "caution": "Some of these results are doubtful; see the notes after them.", "structure": {"cell": {"a": 5.125, "b": 5.227, "c": 7.364}, "sites": [["Sc", "4e", 0, 0.25, 0.6262], ["Mo", "4c", 0.25, 0.25, 0.25], ["Fe", "4a", 0, 0, 0]], "relaxed_in": "r²SCAN", "starting_structure": "a calculated one from the Alexandria database"}, "values": {"magnetic_order": "antiferromagnetic", "kind_of_order_is_decided_in_this_method": true, "net_moment_μB_per_formula_unit": 0.0, "site_moments_μB": {"Sc": [0.14, -0.14], "Fe": [2.51, -2.51]}, "list_of_orders": [{"order": "the ground state's order (spins opposed in none of the Fe–Fe pairs at 2.60 Å, all at 4.47 Å and none at 5.12 Å)", "energy_meV_per_magnetic_atom": -111}, {"order": "spins opposed in none of the Fe–Fe pairs at 2.60 Å, half at 4.47 Å and all at 5.12 Å", "energy_meV_per_magnetic_atom": -18.8}, {"order": "spins opposed in half of the Fe–Fe pairs at 2.60 Å, half at 4.47 Å and none at 5.12 Å", "energy_meV_per_magnetic_atom": -15.6}, {"order": "parallel spins", "energy_meV_per_magnetic_atom": 0}, {"order": "spins opposed in all of the Fe–Fe pairs at 2.60 Å, none at 4.47 Å and none at 5.12 Å", "energy_meV_per_magnetic_atom": 43}]}, "ground_state": {"method": "r²SCAN", "program": "dft", "energy_above_hull_meV_per_atom": 81}, "notes_on_the_results": {"notes": ["By their coarse meshes of k-points, the list's energies can be several meV off.", "Spins are parallel out to 2.61 Å, and opposed in all of the Fe–Fe pairs at 4.49 Å and in none at 5.13 Å. The spins form alternating (001) layers, 3.7 Å apart.", "This is the lowest state found from 16 collinear starts. The list's distances and energies, per Fe, are from rougher runs with fewer k-points, on the structure relaxed from parallel spins. With the two compared states relaxed and with the full k-points, this state lies 109 meV per Fe below parallel spins. The list leaves out further states, from +42 up."]}}